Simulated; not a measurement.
{"formula": "Rb2SrPuBr8", "space_group": "P-1", "property": "relaxed structure and formation energy", "method": {"name": "r²SCAN+U (U = 1 eV on Pu)", "program": "dft", "known_error": "On 18 oxides and halides of Np and Pu in our tests, each left out of the fit of its elements' energies, it missed measured formation enthalpies by 0.04 eV per atom on average, but, partly against estimated enthalpies, it put some halides 0.05 to 0.27 too low."}, "notes": ["A learned potential took the relaxation's first steps, and DFT finished it. No distortion of lower symmetry was looked for, except any that an order of spins or orbitals brings, so the crystal may be unstable against one.", "The values with spin–orbit coupling rest on a further run, with no atom moved and the spins started along c. All the others leave it out.", "The hull is built from a list of measured and predicted phases of these elements, in the same method. Most of those were relaxed by a learned potential and then loosely by DFT, which in a few left the potential's cell as it was.", "The energies of the metals with a U, and of O₂, F₂ and Cl₂, each have a shift that is fitted to measured formation enthalpies.", "The density takes Pu's mass number as 244.", "A label such as Br1 counts that element's sites, in the structure's order.", "Our list of phases has no other structure of this formula, so none was compared.", "The moments on plutonium are the spins alone, without the orbital moment, which opposes the spin and is usually as large or larger. The real moments on plutonium, and their order, may be quite different, or they may vanish.", "Plutonium has no stable isotope, so this crystal is radioactive.", "The formation energy isn't corrected for spin–orbit coupling.", "In our tests on NpO₂ and PuO₂, the gap in r²SCAN+U was 0.9 to 1.4 eV too narrow (against the measured gaps in McCleskey et al., J. Appl. Phys. 113, 013515, 2013).", "r²SCAN+U can choose the wrong magnetic order, or give one to a crystal that really has none."], "caution": "Some of these results are doubtful; see the notes after them.", "values": {"formation_energy_eV_per_atom": -1.928, "energy_above_hull_meV_per_atom": 56, "band_gap_eV": 1.0, "gap_is_direct": false, "least_direct_gap_eV": 1.03, "density_g_per_cm3": 4.04, "volume_Å3_per_atom": 39.13, "magnetic_order": "ferromagnetic", "kind_of_order_is_decided_in_this_method": false, "net_moment_μB_per_formula_unit": 4.0, "band_gap_with_spin_orbit_eV": 1.03, "dimensions_of_bonding": 3, "is_polar": false, "nearest_neighbours_Å": {"Pu–Br": 2.74, "Sr–Br": 2.97, "Rb–Br": 3.35}, "neighbours": {"Rb": "7 Br at 3.35 to 3.68 Å", "Sr": "6 Br (2 at 2.97, 2 at 3.18 and 2 at 3.19 Å) [SrBr₆ octahedron, angles 71 to 109°]", "Pu": "6 Br (2 at 2.74, 2 at 2.79 and 2 at 2.82 Å) [PuBr₆ octahedron, angles 83 to 97°]", "Br1 and Br4": "1 Pu at 2.79 to 2.82 Å, 1 Sr at 3.18 to 3.19 Å and 1 Rb at 3.52 to 3.68 Å", "Br2": "1 Sr at 2.97 Å and 3 Rb (1 at 3.35, 1 at 3.51 and 1 at 3.53 Å)", "Br3": "1 Pu at 2.74 Å and 2 Rb at 3.49 and 3.64 Å"}, "lowest_mixture_of_other_formulas": [{"formula": "Rb2PuBr6", "space_group": "P4/mnc", "share_of_atoms": 0.75, "formation_energy_eV_per_atom": -1.839, "structure_is_by_analogy": true}, {"formula": "SrBr2", "space_group": "Pnma", "share_of_atoms": 0.25, "formation_energy_eV_per_atom": -2.42, "structure_is_from": "the Materials Project"}], "energy_above_that_mixture_meV_per_atom": 56}, "structure": {"cell": {"a": 6.488, "b": 8.67, "c": 9.235, "alpha": 79.65, "beta": 69.85, "gamma": 75.48}, "sites": [["Rb", "2i", 0.3592, 0.4626, 0.7822], ["Sr", "1a", 0, 0, 0], ["Pu", "1f", 0.5, 0, 0.5], ["Br", "2i", 0.1172, 0.8787, 0.669], ["Br", "2i", 0.1557, 0.6587, 0.0998], ["Br", "2i", 0.2675, 0.3083, 0.4728], ["Br", "2i", 0.4945, 0.0422, 0.7968]], "relaxed_in": "r²SCAN+U (U = 1 eV on Pu)", "before_relaxation": {"source": "a calculated one from the Alexandria database", "space_group": "P2/m", "cell": {"a": 7.224, "b": 9.313, "c": 7.852, "beta": 92.03}, "sites": [["Rb", "2i", 0, 0.2501, 0], ["Sr", "1g", 0.5, 0, 0.5], ["Pu", "1h", 0.5, 0.5, 0.5], ["Br", "2m", 0.2581, 0, 0.1902], ["Br", "2n", 0.3032, 0.5, 0.1951], ["Br", "4o", 0.2762, 0.2794, 0.6209]]}}, "notes_on_the_results": {"notes": ["Another state ties with parallel spins, which are shown by convention.", "The crystal's relaxation moved far from the starting structure.", "The crystal's relaxation began in space group P2/m with 12 atoms in the primitive cell, and didn't keep that symmetry.", "Through its 6 Br, Sr shares edges with 2 Pu. Through its 6 Br, Pu shares edges with 2 Sr. That count leaves out Rb.", "The formation energy is relative to bcc Rb, fcc Sr (ferromagnetic in r²SCAN, unlike the real metal; the moments lower that metal by about 8 meV per Sr atom), Pu's fitted energy and solid Br₂.", "The magnetic order is undecided, since the lowest states are too close to rank with confidence.", "Occupations of the f shells' natural orbitals, out of 1 for each spin, with U = 1 eV on Pu: Pu, majority 0.99 × 4, 0.27, 0.21, 0.10 and minority 0.12, 0.10, 0.08, 0.03 × 3, 0.00. These 5f orbitals are found without spin–orbit coupling, which would mix them, so the real states are combinations of them.", "The electrons with a U may settle in several states, and this is the lowest that a search found in this cell. The orbitals with a U have less symmetry than the starting structure, and the atoms were free to follow. An order of f orbitals can distort a crystal far more here than it really does.", "The band gap is indirect, from Γ to the zone-boundary point k = (0, 0, 0.5). Both edges of the gap belong to the majority spin. The least direct gap within one spin lies at a point near k = (−0.15, 0.34, 0.25). Here k is in the reciprocal axes of the conventional cell."]}, "run_times": {"relaxation_and_ground_state": ["The learned potential PET-OMat, first guess at the structure, which DFT may not use (12 atoms): 13 s on 4 vCPUs (AMD EPYC).", "r²SCAN+U single point, 6 runs (12 atoms, spin-polarised): from 32 s (12 k-points, light settings) to 7.4 min (18 k-points) on 4 vCPUs (Intel Xeon), summing to 13 min.", "r²SCAN+U single point, 18 runs (spin-polarised): from 26 s (12 atoms, 60 k-points, light settings) to 3.0 min (24 atoms, 24 k-points, light settings) on 16 vCPUs (Intel Xeon), summing to 24 min.", "r²SCAN+U search for the lowest filling of the orbitals, 3 runs (12 atoms, spin-polarised, light settings): from 56 s to 5.9 min (both of those: 8 k-points) on 4 vCPUs (Intel Xeon), summing to 9.4 min.", "r²SCAN+U relaxation, stopped by an error (12 atoms, 36 k-points, spin-polarised, 30 steps): 21 min on 16 vCPUs (Intel Xeon).", "r²SCAN+U relaxation, 5 runs (spin-polarised): from 2.3 min (12 atoms, 60 k-points, 2 steps) to 24 min (12 atoms, 48 k-points, 31 steps) on 16 vCPUs (Intel Xeon), summing to 39 min.", "r²SCAN+U single point with band energies, 3 runs (12 atoms, spin-polarised): from 39 s (36 k-points, bands at 18 k-points) to 1.7 min (96 k-points, bands at 185 k-points) on 16 vCPUs (Intel Xeon), summing to 3.9 min.", "r²SCAN+U+SOC single point with band energies (12 atoms, 36 k-points, bands at 18 k-points): 3.8 min on 16 vCPUs (Intel Xeon).", "Together these used 26 vCPU-hours."]}}